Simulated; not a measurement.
{"formula": "FeCo2", "space_group": "P4/mmm", "property": "Bader charges", "method": {"name": "r²SCAN, with Bader's analysis of the density", "program": "our DFT code", "known_error": "In our tests on over 100 crystals, our DFT code's and VASP's mean charges of an element differed by 0.01 e in the median, and by about 0.3 e at most, in perchlorates, where our DFT code's match a calculation with all the electrons."}, "notes": ["Sites are numbered by element in the order of the structure's list, and are given only where an element's atoms differ by 0.05 e or more.", "A Bader charge is not an oxidation state: in a salt it's usually smaller, and in an alloy it also counts how the atoms share the space.", "Our own script averages the atoms' charges, and gives any maximum of the density on a bond between two like atoms of a non-metal or metalloid to those atoms.", "Electrons between the atoms, as in an electride, count as an atom's unless the density has a maximum there.", "The remaining notes are on the crystal's structure and ground state.", "r²SCAN puts the magnetic metals Cr, Fe and Co too low in energy beside many of their compounds, so one that has been made can seem unstable, most of all where that element is among its competing phases.", "r²SCAN can give a metal moments that are too large, or that the real one lacks, and can choose the wrong order."], "structure": {"cell": {"a": 2.822, "c": 8.485}, "sites": [["Fe", "2g", 0, 0, 0.332], ["Co", "1a", 0, 0, 0], ["Co", "1d", 0.5, 0.5, 0.5], ["Co", "2h", 0.5, 0.5, 0.1662]], "relaxed_in": "r²SCAN", "starting_structure": "a calculated one from the Alexandria database"}, "values": {"mean_charges_e": {"Fe": 0.26, "Co": -0.13}, "charges_of_unlike_sites_e": {"Co1": -0.01, "Co2": -0.25, "Co3": -0.13}, "mean_basin_volumes_Å3": {"Fe": 10.8, "Co": 11.5}}, "ground_state": {"method": "r²SCAN", "program": "our DFT code", "energy_above_hull_meV_per_atom": 11, "magnetic_order": "ferromagnetic"}, "run_times": {"this_property": ["Our DFT code, r²SCAN single point with Bader charges (6 atoms, 1,296 k-points, spin-polarised): 2.0 min on 4 vCPUs (Intel Xeon)."]}}